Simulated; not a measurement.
{"formula": "Ba3CoMn2O9", "space_group": "C2/m", "property": "magnetocrystalline anisotropy and orbital moments", "method": {"name": "r²SCAN with spin–orbit coupling, by second variation with a local stand-in for r²SCAN's exchange–correlation kernel in the spins' response", "program": "dft", "known_error": "Our tests hardly cover such a crystal, and so don't give its error."}, "notes": ["Orbital moments are means over a site's atoms, within atomic spheres, in second variation, and positive where parallel to the atom's spin.", "The finest k-mesh has 400 points, with 209 empty bands and a smearing of 0.05 eV.", "An element's sites are numbered as they come in the structure.", "The remaining notes are on the crystal's structure and ground state.", "In our tests on oxides, the gap in r²SCAN with a U missed measured ones by 0.5 eV on average, and was about as often too wide as too narrow.", "r²SCAN+U can choose the wrong magnetic order, or give one to a crystal that really has none.", "With a U, an order of the d orbitals can distort a crystal far more than it really does."], "caution": "Some of these results are doubtful; see the notes after them.", "values": {"anisotropy_constant_MJ_per_m3": 0.3, "anisotropy_energy_meV_per_magnetic_atom": 0.12, "easy_axis": "[0.82 0 1]", "hard_axis": "[−0.71 0 1]", "direction_is_clear_of_the_known_error": null, "orbital_moments_μB": {"spins along [0.82 0 1]": {"Co": 0.042, "Mn": -0.017}, "spins along b": {"Co": 0.037, "Mn": -0.015}}}, "structure": {"cell": {"a": 9.809, "b": 5.651, "c": 7.68, "beta": 114.92}, "sites": [["Ba", "2a", 0, 0, 0], ["Ba", "4i", 0.2188, 0, 0.6539], ["Co", "2d", 0, 0.5, 0.5], ["Mn", "4i", 0.38, 0, 0.1443], ["O", "2b", 0, 0.5, 0], ["O", "4e", 0.25, 0.25, 0], ["O", "4i", 0.2937, 0, 0.3241], ["O", "8j", 0.0142, 0.2816, 0.3272]], "relaxed_in": "r²SCAN+U (U = 2.3 eV on Co and 1.7 eV on Mn)", "starting_structure": "a guess, made by putting other elements into another crystal's structure, and relaxing or resizing it with learned potentials"}, "ground_state": {"method": "r²SCAN+U", "program": "dft", "energy_above_hull_meV_per_atom": 0, "magnetic_order": "antiferromagnetic"}, "notes_on_the_results": {"notes": ["In the calculated order, spins are opposed in all of the Co–Mn pairs at 2.48 Å. The real crystal's pattern can be another.", "These values may be far off, even in sign, since it is an insulator whose Co has 3 of one spin's d orbitals, and 2 of the other's, over 80% full.", "Spin–orbit coupling is added to the collinear state by second variation. In r²SCAN the spin moments within atomic spheres are Co ±0.73, Mn ±2.43, O4 ±0.06 μB. This calculation leaves out the U, so its moments and gap differ from the ground state's. The magnetic atoms are taken to be those of Co and Mn. Without spin–orbit coupling, and on a rough k-mesh, the gap is about 0.6 eV.", "The easiest direction comes out as [0.82 0 1]. Spins along b cost 0.121 meV per magnetic atom more, and along [−0.71 0 1], the hardest, 0.143. The barrier between the first two is K = 0.300 MJ/m³. In our tests on insulators semilocal functionals have missed by as much as this K, so which direction is easiest is in some doubt.", "In meV per magnetic atom, the energy along b less that along [0.82 0 1] is made of +0.132 from spin–orbit coupling in second variation and −0.011 from the dipolar fields of every atom's moment, an anion's too (without a sample's shape). Half the change in each element's spin–orbit energy is Ba −0.008, Co +0.128, Mn +0.019, O −0.009. That splits what two elements cause together equally between them, and would add up to the first part if second order were exact.", "The DFT code's own check of how the spins respond is poor here, so second variation may be far off a self-consistent result.", "The anisotropy is for 0 K, and includes the dipolar energy. We haven't tested the orbital moments against measurements. The anisotropy belongs to the distorted crystal, and can be quite different in space group R-3m, with which the relaxation began.", "The remaining notes are on the crystal's structure and ground state.", "The crystal's structure is within 0.1 Å of space group R-3m.", "The crystal's relaxation began in space group R-3m with 15 atoms in the primitive cell, and didn't keep that symmetry."]}, "run_times": {"this_property": ["r²SCAN single point with force-theorem magnetic anisotropy, 3 runs (30 atoms, spin-polarised): from 88 s (30 k-points) to 6.0 min (50 k-points, 400-point k-mesh for the non-self-consistent bands) on 16 vCPUs (AMD EPYC), summing to 9.3 min.", "pymatgen, Ewald sums of magnetic dipoles: 1 s on 4 vCPUs (Intel Xeon).", "Together these used 2.5 vCPU-hours."]}}